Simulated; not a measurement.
{"formula": "PbHCl3", "space_group": "P-1", "property": "spin–orbit splittings at the band edges", "method": {"name": "r²SCAN with spin–orbit coupling", "program": "dft", "known_error": "In our tests on 11 semiconductors with no atom heavier than tellurium, r²SCAN's split-off energies were typically 5% under the measured ones (in Carrier and Wei, arXiv:cond-mat/0403409), while its gaps are usually too narrow, and its spin splittings have had only one test against measurement (Sakano et al., arXiv:1205.3005)."}, "notes": ["The bands, and so the gap, were made self-consistent with spin–orbit coupling, with no atom moved.", "The crystal has an inversion, which with time reversal keeps every level twofold, so no band's spins are split.", "The ground state's gap with the coupling is from another run, whose band edges were sought in another way.", "Coordinates of k are in the reciprocal axes of the conventional cell.", "The remaining notes are on the crystal's structure and ground state.", "Without spin–orbit coupling, the gap in r²SCAN+rVV10 of a halide of Tl or Pb is typically about 10% too narrow.", "With spin–orbit coupling a gap in r²SCAN+rVV10 is usually too narrow, so it needn't be nearer the real one than the gap without."], "structure": {"cell": {"a": 5.646, "b": 7.113, "c": 7.052, "alpha": 69.74, "beta": 85.29, "gamma": 77.35}, "sites": [["Pb", "2i", 0.2093, 0.2045, 0.0324], ["H", "2i", 0.2693, 0.647, 0.3292], ["Cl", "2i", 0.0639, 0.4789, 0.2613], ["Cl", "2i", 0.2101, 0.9186, 0.8214], ["Cl", "2i", 0.4113, 0.7598, 0.3608]], "relaxed_in": "r²SCAN+rVV10", "starting_structure": "a calculated one from the Alexandria database"}, "values": {"r²SCAN_gap_without_the_coupling_eV": 4.2, "r²SCAN_gap_with_the_coupling_eV": 3.53, "valence_top_at": "near k = (0.5, 0, 0.08)", "conduction_bottom_at": "near k = (−0.38, 0.1, 0.04)", "valence_spin_splitting_meV": 0, "valence_spin_splitting_coefficient_α_eV_Å": 0, "conduction_spin_splitting_meV": 0, "conduction_spin_splitting_coefficient_α_eV_Å": 0}, "ground_state": {"method": "r²SCAN+rVV10", "program": "dft", "energy_above_hull_meV_per_atom": 68, "magnetic_order": "none"}, "notes_on_the_results": {"notes": ["Without the coupling, neither edge is a threefold level that lies clear of the other bands, so no split-off energy is given."]}, "run_times": {"this_property": ["r²SCAN single point (10 atoms, 36 k-points): 9 s on 4 vCPUs (Intel Xeon).", "r²SCAN single point (10 atoms, 168 k-points): 12 s on 16 vCPUs (Intel Xeon).", "r²SCAN single point with band energies (10 atoms, 36 k-points, bands at 150 k-points): 7 s on 16 vCPUs (Intel Xeon).", "r²SCAN single point with band energies (10 atoms, 36 k-points, bands at 46 k-points): 16 s on 4 vCPUs (Intel Xeon).", "r²SCAN+SOC single point with band energies (10 atoms, 36 k-points, with a search for the band edges over many further k-points): 9 s on 16 vCPUs (Intel Xeon).", "Together these used 9.1 vCPU-minutes."]}}